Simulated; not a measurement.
{"formula": "C6H4O2NBr", "space_group": "P-1", "property": "Bader charges", "method": {"name": "r²SCAN+rVV10, with Bader's analysis of the density", "program": "our DFT code", "known_error": "In our tests on over 100 crystals, our DFT code's and VASP's mean charges of an element differed by 0.01 e in the median, and by about 0.3 e at most, in perchlorates, where our DFT code's match a calculation with all the electrons."}, "notes": ["Sites are numbered by element in the order of the structure's list, and are given only where an element's atoms differ by 0.05 e or more.", "A Bader charge is not an oxidation state: in a salt it's usually smaller, and in an alloy it also counts how the atoms share the space.", "Our own script averages the atoms' charges, and gives any maximum of the density on a bond between two like atoms of a non-metal or metalloid to those atoms.", "The remaining notes are on the crystal's structure and ground state.", "In a crystal of molecules, the gap in r²SCAN+rVV10 was typically 35 to 45% narrower than by G₀W₀ in our tests."], "structure": {"cell": {"a": 6.24, "b": 7.248, "c": 7.65, "alpha": 66.01, "beta": 88.19, "gamma": 89.33}, "sites": [["C", "2i", 0.0543, 0.173, 0.2046], ["C", "2i", 0.0901, 0.6792, 0.1712], ["C", "2i", 0.1149, 0.2423, 0.8739], ["C", "2i", 0.1515, 0.7488, 0.8396], ["C", "2i", 0.1896, 0.1686, 0.0592], ["C", "2i", 0.2244, 0.674, 0.0259], ["H", "2i", 0.1092, 0.1174, 0.3497], ["H", "2i", 0.1425, 0.6229, 0.317], ["H", "2i", 0.349, 0.1056, 0.0898], ["H", "2i", 0.3844, 0.6129, 0.0581], ["O", "2i", 0.1826, 0.2877, 0.561], ["O", "2i", 0.4418, 0.181, 0.7588], ["N", "2i", 0.2555, 0.2365, 0.7211], ["Br", "2i", 0.3398, 0.7488, 0.6409]], "relaxed_in": "r²SCAN+rVV10", "starting_structure": "a measured one from the Crystallography Open Database"}, "values": {"mean_charges_e": {"C": 0.03, "H": 0.12, "O": -0.5, "N": 0.35, "Br": -0.03}, "charges_of_unlike_sites_e": {"C1": 0.03, "C2": 0.02, "C3": 0.23, "C4": -0.12, "C5": 0.01, "C6": 0.04, "H1": 0.11, "H2": 0.14, "H3": 0.14, "H4": 0.09}, "mean_basin_volumes_Å3": {"C": 10.2, "H": 5.7, "O": 15.9, "N": 7.0, "Br": 34.5}}, "ground_state": {"method": "r²SCAN+rVV10", "program": "our DFT code", "energy_above_hull_meV_per_atom": 504, "magnetic_order": "none"}, "notes_on_the_results": {"notes": ["The remaining notes are on the crystal's structure and ground state.", "Another structure of this formula, a measured one (COD 8105170) in space group P2_1/c, made of separate C₆H₄O₂NBr molecules whose atoms are bonded differently, lies 230 meV per atom below the crystal."]}, "run_times": {"this_property": ["Our DFT code, r²SCAN+rVV10 single point with Bader charges (28 atoms, 120 k-points): 19 s on 16 vCPUs (AMD EPYC)."]}}